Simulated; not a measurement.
{"formula": "CuWO4", "space_group": "P-1", "property": "relaxed structure and ground state", "method": {"name": "RPBE", "program": "dft", "in_general": "The crystal is relaxed with density functional theory in a plane-wave PAW code, using RPBE, a GGA functional, with spin. DFT starts from a learned potential's guess (PET-MAD or PET-OMat) where that lies near the starting structure, and from the starting structure too where the guess goes far. A few collinear magnetic orders are tried wherever a moment survives, and the relaxation keeps the starting symmetry unless such an order lowers it. All this is at 0 K, for perfectly ordered crystals, without zero-point energy, spin–orbit coupling, a Hubbard U or long-range dispersion forces."}, "values": {"volume_Å3_per_atom": 13.57, "density_g_per_cm3": 6.35, "formation_energy_eV_per_atom": -1.461, "band_gap_eV": 0.81, "least_direct_gap_eV": 0.81, "magnetic_order": "antiferromagnetic", "net_spin_moment_μB_per_formula_unit": 0.0, "largest_atomic_spin_moment_μB": 0.57}, "structure": {"cell": {"a": 5.28, "b": 4.958, "c": 6.695, "alpha": 83.08, "beta": 70.69, "gamma": 80.78}, "sites": [["Cu", "2i", 0.0063, 0.2532, 0.3445], ["W", "2i", 0.4775, 0.2717, 0.8459], ["O", "2i", 0.2306, 0.8939, 0.375], ["O", "2i", 0.2767, 0.4694, 0.6997], ["O", "2i", 0.2911, 0.9849, 0.9508], ["O", "2i", 0.2971, 0.4359, 0.1316]], "relaxed_in": "RPBE", "starting_structure": "a measured one from the Crystallography Open Database", "before_relaxation": {"space_group": "P-1", "cell": {"a": 4.71, "b": 4.885, "c": 5.845, "alpha": 88.35, "beta": 82.8, "gamma": 87.49}, "sites": [["Cu", "2i", 0.0065, 0.2445, 0.3392], ["W", "2i", 0.4775, 0.2553, 0.8271], ["O", "2i", 0.2365, 0.9015, 0.3802], ["O", "2i", 0.2527, 0.4255, 0.6433], ["O", "2i", 0.2825, 0.9465, 0.909], ["O", "2i", 0.2845, 0.4271, 0.1222]]}}, "measured": ["The calculation began from the structure of COD 2101692 (Schofield et al., Acta Crystallographica B, 1997, doi:10.1107/S0108768196010403)."], "notes_on_the_results": {"notes": ["Relaxed CuWO₄: space group P-1, 12 atoms in the primitive cell, 13.57 Å³ per atom, 6.35 g/cm³", "Neighbours: Cu has 4 O at 1.94 to 2.01 Å [CuO₄, with angles of 81 to 163°]. W has 6 O at 1.78 to 2.27 Å [WO₆ octahedron, uneven bonds, angles 72 to 101°]. O1 has 1 W at 1.90 Å and 2 Cu at 2.00 and 2.01 Å. O2 has 1 W at 1.78 Å and 1 Cu at 1.94 Å (W–O–Cu 156°). O3 has 2 W at 1.80 and 2.27 Å (104° apart). O4 has 1 Cu at 1.97 Å and 2 W at 2.04 and 2.07 Å. The shortest Cu–Cu distance is 3.06 Å, W–W 3.22 Å and Cu–W 3.44 Å.", "DFT ends in this structure from a learned potential's guess, which lay near the starting structure.", "Formation energy: −1.461 eV per atom, from fcc Cu (space group Fm-3m), bcc W (space group Im-3m) and O₂ molecules.", "Magnetism: antiferromagnetic, with no net moment. Spins are opposed in all of the Cu–Cu pairs at 3.06 Å and in none at 3.38 Å. The spins form alternating (1 −1 2) layers, 2.5 Å apart. The moments within atomic spheres, whose radii are about 0.4 of each atom's shortest bond and so grow with it, are Cu ±0.57, O2 ±0.04, O4 ±0.06 μB.", "This is the lowest state found from 22 collinear starts. On the structure relaxed from parallel spins, rougher runs with fewer k-points give the states these energies in meV per Cu, by the share of Cu–Cu pairs that are opposed: this order (all at 3.02 Å, none at 3.43 Å, none at 5.01 Å and all at 5.33 Å), −32; all at 3.02 Å, all at 3.43 Å, all at 5.01 Å and 1/3 at 5.33 Å, −28; all at 3.02 Å, none at 3.43 Å, all at 5.01 Å and none at 5.33 Å, −28; none at 3.02 Å, all at 3.43 Å, all at 5.01 Å and 1/3 at 5.33 Å, −24; parallel, 0. With each relaxed and with the full k-points, this state lies 35 meV per Cu below parallel spins. The list leaves out further states, from −23 up.", "Band gap (RPBE): 0.81 eV, direct. That is in the zone of the magnetic cell, which is twice as large as the crystal's primitive cell and folds its bands."]}, "run_times": {"this_calculation": ["RPBE single point, 10 runs (12 atoms): from 5 s (80 k-points, light settings) to 14 s (140 k-points, spin-polarised, light settings) on 4 vCPUs (AMD EPYC), summing to 95 s.", "RPBE single point, 20 runs (spin-polarised): from 5 s (24 atoms, 40 k-points, light settings) to 50 s (24 atoms, 140 k-points) on 16 vCPUs, summing to 5.0 min.", "RPBE relaxation, 3 runs (spin-polarised): from 5 s (12 atoms, 120 k-points, 2 steps) to 27 s (12 atoms, 144 k-points, 11 steps) on 16 vCPUs, summing to 48 s.", "RPBE single point with band energies, 3 runs (24 atoms, 140 k-points, spin-polarised): from 29 s (bands at 54 k-points) to 72 s (bands at 231 k-points) on 16 vCPUs, summing to 2.3 min.", "Together these used 2.3 vCPU-hours."]}}